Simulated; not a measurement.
{"formula": "Ba6Ag2O", "space_group": "Pc", "property": "relaxed structure and formation energy", "method": {"name": "r²SCAN", "program": "dft", "known_error": "On alloys and other crystals with few anions or none in our tests, it missed measured formation enthalpies by 0.05 eV per atom and volumes by 1.5% on average. Its competing phases and elements may have used any of our builds. Put on one zero, their energies agreed within 0.13 meV per atom in nine of ten, but about one magnetic run in fifty ended in another state."}, "notes": ["A learned potential took the relaxation's first steps, and DFT finished it. No distortion of lower symmetry was looked for, except any that an order of spins or orbitals brings, so the crystal may be unstable against one.", "In our tests the cohesive energies of 22 transition metals missed by 0.4 eV per atom on average, and a compound carries its elements' errors in proportion.", "The states at the Fermi level are averaged over about 0.1 eV.", "A label such as Ba1 counts that element's sites, in the structure's order.", "The formation energy is relative to bcc Ba, fcc Ag and O₂ molecules."], "values": {"formation_energy_eV_per_atom": -0.701, "cohesive_energy_eV_per_atom": 3.01, "band_gap_eV": 0.0, "states_at_fermi_level_per_eV_per_atom": 0.62, "unenhanced_sommerfeld_coefficient_mJ_per_K2_per_mol_of_atoms": 1.46, "density_g_per_cm3": 4.82, "volume_Å3_per_atom": 40.39, "magnetic_order": "antiferromagnetic", "kind_of_order_is_decided_in_this_method": false, "net_moment_μB_per_formula_unit": 0.0, "dimensions_of_bonding": 3, "is_polar": true, "nearest_neighbours_Å": {"Ba–O": 2.69, "Ba–Ag": 3.39}, "neighbours": {"Ba1, Ba4 and Ba5": "1 O at 2.79 to 3.08 Å and 3 Ag at 3.40 to 3.87 Å", "Ba2 and Ba3": "1 O at 2.69 to 2.70 Å and 2 Ag at 3.40 to 3.50 Å", "Ba6": "1 O at 2.82 Å, 3 Ag (1 at 3.39, 1 at 3.49 and 1 at 3.86 Å) and 4 Ba at 3.86 to 4.09 Å", "Ag1 and Ag2": "8 Ba at 3.39 to 3.87 Å", "O": "6 Ba at 2.69 to 3.08 Å [OBa₆ octahedron, uneven bonds, angles 86 to 94°]"}, "energy_above_hull_meV_per_atom": null}, "structure": {"cell": {"a": 7.753, "b": 8.521, "c": 13.29, "beta": 124.11}, "sites": [["Ba", "2a", 0, 0.0477, 0], ["Ba", "2a", 0.1008, 0.2771, 0.3239], ["Ba", "2a", 0.3351, 0.2254, 0.7887], ["Ba", "2a", 0.4417, 0.4442, 0.1161], ["Ba", "2a", 0.5724, 0.0835, 0.6122], ["Ba", "2a", 0.8625, 0.4157, 0.5022], ["Ag", "2a", 0.5122, 0.1453, 0.3072], ["Ag", "2a", 0.9253, 0.3521, 0.8086], ["O", "2a", 0.2111, 0.2393, 0.5548]], "relaxed_in": "r²SCAN", "before_relaxation": {"source": "a calculated one from the Alexandria database", "space_group": "P2_1/c", "cell": {"a": 7.715, "b": 8.637, "c": 13.421, "beta": 123.76}, "sites": [["Ba", "4e", 0.1135, 0.0286, 0.2325], ["Ba", "4e", 0.2144, 0.6996, 0.0581], ["Ba", "4e", 0.3648, 0.1669, 0.0572], ["Ag", "4e", 0.2966, 0.1057, 0.7494], ["O", "2a", 0, 0, 0]]}}, "notes_on_the_results": {"notes": ["The energy above the hull has no value, since the competing phases weren't searched for spins that no one atom holds, which could lower them too. Nor were the elements, so the formation energy may be too low.", "The crystal's relaxation began in space group P2_1/c with 18 atoms in the primitive cell, and didn't keep that symmetry.", "The magnetic order is undecided, since the lowest states are too close to rank with confidence. The spin density's absolute value adds up to 2.38 μB per formula unit, and the moments within atomic spheres, without their signs, to 0.14. Before it's relaxed, this state lies 9.3 meV per atom below the one without spin. Another pattern of the spins is too close in energy to rank, so the pattern is in doubt, and with it the bands near the Fermi level. DFT often gives a metal weak moments that the real one lacks, so this one's may not be real.", "The lowest ferrimagnetic state lies 1.8 meV per atom above this one, with the full k-points and before either is relaxed."]}, "run_times": {"relaxation_and_ground_state": ["The learned potential PET-MAD, first guess at the structure, which DFT may not use (18 atoms): 13 s on 4 vCPUs (Intel Xeon).", "r²SCAN single point (18 atoms, 18 k-points, spin-polarised): 86 s on 4 vCPUs (AMD EPYC).", "r²SCAN single point, 2 runs (18 atoms, 72 k-points, light settings): 11 s and 48 s (spin-polarised) on 16 vCPUs (AMD EPYC).", "r²SCAN relaxation, 2 runs (18 atoms): 25 s (126 k-points, 2 steps) and 34 s (60 k-points, 7 steps) on 16 vCPUs (AMD EPYC).", "r²SCAN single point, 23 runs: from 29 s (18 atoms, 32 k-points, light settings) to 42 min (18 atoms, 126 k-points, spin-polarised) on 4 vCPUs (Intel Xeon), summing to 3.2 h.", "r²SCAN single point, 2 runs (36 atoms, 80 k-points, spin-polarised): 9.3 to 10 min each on 16 vCPUs (Intel Xeon).", "r²SCAN relaxation, 2 runs (36 atoms, spin-polarised): 8.4 min (32 k-points, 7 steps) and 23 min (80 k-points, 2 steps) on 16 vCPUs (Intel Xeon).", "r²SCAN single point with band energies (36 atoms, 80 k-points, bands at 62 k-points, spin-polarised): 13 min on 16 vCPUs (Intel Xeon).", "Together these used 31 vCPU-hours."]}}